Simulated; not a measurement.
{"formula": "Cs6NbP4", "space_group": "P6_3mc", "property": "magnetic ground state among collinear orders", "method": {"name": "r²SCAN+rVV10", "program": "dft", "known_error": "On metals with no moment on V to Ni or in an f shell in our tests, it told rightly whether a magnet has a net moment or is an antiferromagnet in 4 of 7, gave moments to 7 of 18 that have no magnetic order, and made weak magnets' moments several times too large. Its competing phases and elements may have used any of our builds. Put on one zero, their energies agreed within 0.13 meV per atom in nine of ten, but about one magnetic run in fifty ended in another state."}, "notes": ["The moments are spins alone, and a site's is that within a sphere whose radius is about 0.4 of its atom's shortest bond.", "A label such as P1 counts that element's sites, in the structure's order."], "caution": "Some of these results are doubtful; see the notes after them.", "structure": {"cell": {"a": 10.773, "c": 8.72}, "sites": [["Cs", "6c", 0.1441, 0.8559, 0], ["Cs", "6c", 0.4634, 0.5366, 0.3096], ["Nb", "2b", "1/3", "2/3", 0.7092], ["P", "2b", "1/3", "2/3", 0.9823], ["P", "6c", 0.2107, 0.7893, 0.6231]], "relaxed_in": "r²SCAN+rVV10", "starting_structure": "a calculated one from the Alexandria database"}, "values": {"magnetic_order": "ferromagnetic", "kind_of_order_is_decided_in_this_method": false, "net_moment_μB_per_formula_unit": 0.92, "magnetisation_T": 0.025, "site_moments_μB": {"Nb": -0.08, "P1": 0.08, "P2": 0.13}, "spin_polarisation_at_fermi_level_percent": -81, "list_of_orders": [{"order": "parallel spins", "energy_meV_per_magnetic_atom": 0}, {"order": "no moments", "energy_meV_per_magnetic_atom": 14.4}]}, "ground_state": {"method": "r²SCAN+rVV10", "program": "dft", "energy_above_hull_meV_per_atom": 0}, "notes_on_the_results": {"notes": ["By their coarse meshes of k-points, the list's energies can be several meV off.", "The polarisation is averaged over about 0.1 eV, and is negative since it favours the minority spin.", "The magnetic order is undecided, since a rougher run with opposed spins, which are slight within the atomic spheres, ended near or below parallel spins and wasn't followed up. The values are for the lowest of the other states. DFT often gives a metal weak moments that the real one lacks, so this one's may not be real.", "No state is clearly lower than this one, of those found from nine collinear starts. The list's distances and energies, per Nb, are from rougher runs with fewer k-points, on the structure relaxed from parallel spins. With the two compared states relaxed and with the full k-points, the best other state lies 14.5 meV per Nb higher. Most of the moment lies outside the spheres of the atoms that count as magnetic, so these energies aren't couplings between those atoms' spins. One rougher run, whose opposed spins are slight within the atomic spheres, ended 2.2 meV per Nb above parallel spins, and isn't counted among the other states. So parallel spins may lead by less or not at all.", "The ground state's Fermi level lies about 0.4 eV below a gap of about 0.7 eV, with 2 holes between them for every 22 atoms. The majority spin has a gap of 1.13 eV, with the Fermi level within 0.05 eV of its lower edge."]}}